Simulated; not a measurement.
{"formula": "SnAs2Te4", "space_group": "Cmcm", "property": "electric field gradients and quadrupole couplings", "method": {"name": "r²SCAN+rVV10", "program": "dft", "known_error": "In our tests on 74 crystals, 83 quadrupole couplings of various elements lay typically 10% from the measured ones, and within 25% four times in five, though small ones can be far off."}, "notes": ["The gradients are for atoms at rest. Vzz is the tensor's principal value of largest size. A coupling is the size of eQVzz/h, for the isotope's tabulated quadrupole moment Q (Stone, IAEA, INDC(NDS)-0833, 2021). A site's number counts its element's sites in the structure's order.", "Spin–orbit coupling is left out, which can move the gradients at and beside Sn and Te. In our tests it moved some heavy elements' by next to nothing, and Bi's in Bi₂Se₃ by over half."], "caution": "Some of these results are doubtful; see the notes after them.", "values": {"sites": {"Sn": {"Vzz_1e21_V_per_m2": 21.1, "asymmetry": 0.3}, "As": {"Vzz_1e21_V_per_m2": 2.11, "asymmetry": 0.96, "Vzz_axis": "at 48° to its shortest bond (to Te)", "isotope": "75As", "quadrupole_coupling_size_MHz": 15.9, "highest_NQR_line_MHz": 9.07}, "Te1": {"Vzz_1e21_V_per_m2": -38.0, "asymmetry": 0.05}, "Te2": {"Vzz_1e21_V_per_m2": -3.43, "asymmetry": 0.02}, "Te3": {"Vzz_1e21_V_per_m2": 4.35, "asymmetry": 0.7}}}, "structure": {"cell": {"a": 4.14, "b": 13.683, "c": 14.435}, "sites": [["Sn", "4c", 0, 0.0771, 0.25], ["As", "8f", 0, 0.3568, 0.055], ["Te", "4a", 0, 0, 0], ["Te", "4c", 0, 0.4293, 0.25], ["Te", "8f", 0, 0.271, 0.6174]], "relaxed_in": "r²SCAN+rVV10", "starting_structure": "a calculated one from the Alexandria database"}, "ground_state": {"method": "r²SCAN+rVV10", "program": "dft", "energy_above_hull_meV_per_atom": 64, "magnetic_order": "none"}, "notes_on_the_results": {"notes": ["By Löwdin's projections, As's p orbital along the axis of Vzz holds 0.98 electrons, and the two across it 1.02 each on average. These counts move charge from anions to cations, so they compare only between sites with like neighbours, and to about 0.03 electron. In our tests an imbalance of under 0.2 electron followed the gradient poorly.", "At Sn, Te1, Te2 and Te3, a coarser mesh of k-points may change the gradient by up to a quarter, or by 0.04 × 10²¹ V/m² where it is small.", "Where the asymmetry is near 1, Vzz's sign and axis say little.", "The remaining notes are on the crystal's structure and ground state.", "Another structure of this formula, one built by analogy in space group R-3m, lies 33 meV per atom below the crystal.", "The ground state's bands, in r²SCAN+rVV10, touch or overlap only slightly, and that functional can close a real gap."]}, "run_times": {"this_property": ["r²SCAN+rVV10 single point with electric field gradients, 2 runs (14 atoms): 13 s (240 k-points) and 32 s (450 k-points) on 16 vCPUs.", "r²SCAN+rVV10 single point (14 atoms, 240 k-points): 16 s on 16 vCPUs (AMD EPYC).", "Together these used 16 vCPU-minutes."]}}